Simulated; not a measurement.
{"fragment": "C2H4", "formula": "C2H4", "face": "Mo₃Si(110)", "about": "Part of a network of reactions for the thermal atomic layer deposition of Mo3Si on itself. The slab was cut from the crystal at rev-vdW-DF2's lattice (a = 4.891 Å), and is 6.7 Å thick, with its lowest 44% of atoms held and Si outermost. In rev-vdW-DF2 it had the lowest surface energy of 15 endings of 5 low-index faces that aren't polar, each in its smallest cell, at chemical potentials midway between those of the film's equilibria with its two neighbouring solids. In rev-vdW-DF2's tests of this slab with Cl, CO and an adatom, a finer k-mesh than the energies' moved an energy of adsorption by up to 0.008 eV (0.5%), a wider cell (where the site was the same) by 0.005 eV (0.3%), and more held layers by 0.05 eV (3.1%), where the percentages are of those energies' mean size.", "method": "Plane-wave PAW DFT. rev-vdW-DF2 made the structures and vibrations, from starts that learned potentials proposed, and r²SCAN+rVV10, optB88-vdW and RPBE are single points on those structures. optB88-vdW is close kin to rev-vdW-DF2, so their agreement shows little, and RPBE has no dispersion, so it binds large fragments too weakly. A star marks what is adsorbed. Each fragment is alone in its cell on a clean face, where a film that grows is crowded and rough. Energies are electronic, with no zero-point energy unless they say so. The slab is Mo48Si24, with its lowest 32 atoms held, in a cell of 1.35 nm² by 22.5 Å, with a dipole correction. Its k-mesh is 2×2 shifted for structures and 3×3 shifted for energies, which are extrapolated from a Gaussian smearing of 0.2 eV. Each energy had a search for lower electronic states. rev-vdW-DF2's also tested for a magnet, and the other methods have spin only where it found one. Free molecules and solids were relaxed in rev-vdW-DF2 too, in cells and meshes of their own, and each method has one cutoff for them and the slab. Atoms count as bonded within 1.22 times the sum of their covalent radii plus 0.1 Å, and hollows of different stacking aren't told apart. Wavenumbers are with the slab held still, so by the reduced mass the stretch of a bond to one of its atoms is too low, by up to about half where that atom is much the lighter.", "search": "The learned potential PET-MAD relaxed 40 starts, which were made by docking it at random sites. It then tried 16 changes to the lowest. Another learned potential relaxed 96 more starts. DFT relaxed 5 of the proposed structures.", "known_errors": ["Against 9 binding energies of H, O and small molecules on Ru, Rh and Ir, derived from measurements, the mean absolute error was 0.33 eV (29% of the mean size) in rev-vdW-DF2, 0.49 (43%) in r²SCAN+rVV10, 0.33 (29%) in optB88-vdW and 0.29 (25%) in RPBE. In rev-vdW-DF2, all of them were too strong. RPBE's error is mostly that of NH₃ and two alkanes, which it binds too weakly or not at all. In rev-vdW-DF2, 7 differences between them of over 0.2 eV (0.61 on average) were 25% off, and 100% had the right sign. So rev-vdW-DF2 missed our pass mark (0.2 eV and 25%, with differences under 50% off and 85% right in sign). Trends between faces are barely tested. No measured case had a halogen, a precursor or a large ligand, or was on Mo or a compound.", "A random 75 early fragments were searched again, about three times as hard and from another seed. In rev-vdW-DF2 that found a state over 0.1 eV lower (3% of a mean formation energy) in 6 of them, by at most 0.8 eV. The larger ones among them had had about 50 to 65 starts on PET-MAD, where later ones have 112."], "adsorption_energy_eV": {"reaction": "C2H4(g) → C2H4*", "rev-vdW-DF2": -0.81, "r²SCAN+rVV10": -0.88, "optB88-vdW": -0.76, "RPBE": -0.15, "range": "0.73 eV, 112% of their mean size (0.12 eV without RPBE)", "signs": "agree"}, "formation_energy_eV": {"reaction": "2 CH4(g) → C2H4* + 2 H2(g)", "rev-vdW-DF2": 1.55, "r²SCAN+rVV10": 1.74, "optB88-vdW": 1.55, "RPBE": 2.28, "range": "0.73 eV, 41% of their mean size (0.19 eV without RPBE)", "signs": "agree"}, "desorption": {"about": "Whole, by detailed balance with an ideal gas, assuming that every collision sticks with no barrier, on 15 sites a nm². It may react sooner. The adsorbate's atoms vibrate harmonically on a rigid slab, with imaginary modes and those under 50 cm⁻¹ raised to that, which understates the entropy of what is loosely bound.", "°C": [200, 300, 400], "rev-vdW-DF2_zero_point_change_on_adsorbing_eV": 0.05, "free_energy_of_adsorption_at_10_Pa_eV": {"rev-vdW-DF2": [0.41, 0.66, 0.9], "r²SCAN+rVV10": [0.35, 0.59, 0.84], "optB88-vdW": [0.46, 0.71, 0.95]}, "log10_rate_constant_per_s": {"rev-vdW-DF2": [8.6, 10.0, 10.9], "r²SCAN+rVV10": [7.9, 9.4, 10.4], "optB88-vdW": [9.1, 10.4, 11.2], "range": [1.2, 1.0, 0.8]}, "unbound_at_this_structure_or_too_weakly_bound_for_a_rate_in": ["RPBE"]}, "in_rev-vdW-DF2": {"bonded": "C to 1 Mo; C to 1 Mo and 1 Si", "bonds_to_the_slab_Å": {"C1–Mo(s)": [2.21], "C4–Si(s)": [2.1], "C4–Mo(s)": [2.52]}, "own_bonds_Å": {"C1–H2": 1.09, "C1–H3": 1.09, "C1–C4": 1.47, "C4–H5": 1.1, "C4–H6": 1.1}, "bader_charge_e": -0.58, "bader_charges_e": {"C1": -0.23, "H2": 0.03, "H3": 0.02, "C4": -0.5, "H5": 0.04, "H6": 0.04}, "work_function_eV": {"clean": 4.7, "with_it": 4.45}, "d_band_centre_of_the_bonded_atoms_when_clean_eV": -0.28, "largest_move_of_a_slab_atom_Å": 0.26, "wavenumbers_cm-1": "111 122 162 311 467 623 757 883 937 1016 1075 1198 1372 1402 2935 3008 3022 3089", "poses_and_their_eV_above_it_on_the_structures_mesh": [["C to 1 Mo; C to 1 Mo and 1 Si", 0.0], ["C to 1 Mo and 1 Si; H to 1 Mo; C to 1 Mo", 0.1], ["C to 1 Si; C to 2 Mo and 1 Si; H to 1 Mo", 0.34]], "structure_Å": "C1 0.00 0.00 1.83; H2 -0.74 -0.59 2.36; H3 -0.01 1.05 2.12; C4 1.35 -0.59 1.72; H5 2.15 0.12 1.98; H6 1.44 -1.55 2.23; Mo(s) -0.03 -0.29 -0.37; Si(s) 2.33 -1.25 -0.02"}, "run_times": ["a search for a fragment's poses with the learned potential PET-MAD (78 atoms): 114 s on 16 vCPUs (AMD EPYC).", "relaxations with a learned potential, and not DFT (78 atoms): 12 s on one shared H100.", "rev-vdW-DF2 relaxation of a slab, 6 runs (72 to 78 atoms): 31 to 435 s each on 16 vCPUs (AMD EPYC, Intel Xeon).", "rev-vdW-DF2 single point on a slab, with a search for lower electronic states, 3 runs (72 to 78 atoms): 19 to 989 s each on 16 vCPUs (AMD EPYC, Intel Xeon).", "r²SCAN+rVV10 single point on a slab, with a search for lower electronic states, 2 runs (72 to 78 atoms): 95 to 129 s each on 16 vCPUs (AMD EPYC).", "optB88-vdW single point on a slab, with a search for lower electronic states, 2 runs (72 to 78 atoms): 30 to 53 s each on 16 vCPUs (AMD EPYC).", "RPBE single point on a slab, with a search for lower electronic states, 2 runs (72 to 78 atoms): 39 to 112 s each on 16 vCPUs (AMD EPYC, Intel Xeon).", "rev-vdW-DF2 force constants of an adsorbate by finite differences in the DFT code (78 atoms): 531 s on 16 vCPUs (AMD EPYC)."]}